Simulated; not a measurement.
{"formula": "AgCuBr6", "space_group": "P-1", "property": "effective masses", "method": {"name": "r²SCAN+rVV10 without spin–orbit coupling or phonons, as the bare bands' conductivity masses, averaged over each edge's carriers at 300 K", "program": "The DFT code and BoltzTraP2 26.3.1", "known_error": "We have no test on magnets, whose masses depend strongly on the functional."}, "notes": ["A carrier's mass is the harmonic mean over directions.", "The distance to the next band is the least at one k-point, among the states within 0.1 eV of the edge.", "The moments are held in their order, which a real crystal may have lost at 300 K. Another order, even of nearly the same energy, can halve or double a heavy mass.", "The remaining notes are on the crystal's structure and ground state.", "r²SCAN binds monovalent Cu in halides too weakly against divalent Cu and the metal, by 0.3 to 0.5 eV for each Cu atom in our tests against measurement. So it makes the real CuCl, CuBr and CuI unstable, and halides with less Cu too stable.", "A non-collinear magnetic order, of which none was calculated, may be lower.", "Without a U, the gap in r²SCAN+rVV10 of a compound with moments on an open d shell can be several times too narrow.", "r²SCAN+rVV10 can choose the wrong magnetic order, or give one to a crystal that really has none."], "caution": "Some of these results are doubtful; see the notes after them.", "values": {"electron_mass_mₑ": 1.4, "electron_masses_by_direction_mₑ": {"along b": 0.52, "at 3° from the normal to the bc plane": 4.8, "at 30° from [011]": 42}, "electron_mass_within_layers_mₑ": 1.0, "electron_density_of_states_mass_mₑ": 4.4, "effective_density_of_conduction_states_at_300_K_per_cm3": 2.3e+20, "distance_to_the_next_conduction_band_of_its_spin_eV": 0.34, "hole_mass_mₑ": 1.3, "hole_masses_by_direction_mₑ": {"at 4° from b": 0.48, "at 4° from the normal to the bc plane": 4.0, "at 28° from [011]": 49}, "hole_mass_within_layers_mₑ": 0.96, "hole_density_of_states_mass_mₑ": 3.2, "effective_density_of_valence_states_at_300_K_per_cm3": 1.5e+20, "distance_to_the_next_valence_band_of_its_spin_eV": 0.1}, "structure": {"cell": {"a": 6.454, "b": 7.089, "c": 7.183, "alpha": 121.12, "beta": 107.05, "gamma": 102.38}, "sites": [["Ag", "1a", 0, 0, 0], ["Cu", "1c", 0, 0.5, 0], ["Br", "2i", 0.0576, 0.1904, 0.5457], ["Br", "2i", 0.3055, 0.4424, 0.2223], ["Br", "2i", 0.3159, 0.8482, 0.1023]], "relaxed_in": "r²SCAN+rVV10", "starting_structure": "a calculated one from the Alexandria database"}, "ground_state": {"method": "r²SCAN+rVV10", "program": "dft", "energy_above_hull_meV_per_atom": 64, "magnetic_order": "antiferromagnetic"}, "notes_on_the_results": {"notes": ["The gap of these bands, 0.33 eV, is well under HSE06's, 1.13, but HSE06 can overstate the gaps of such compounds, so either may be the nearer.", "The real crystal may be a metal, without these band edges.", "The magnetic cell is twice as large as the crystal's primitive cell. That folds the bands, so the next band can be the same one, brought from another wavevector.", "The remaining notes are on the crystal's structure and ground state.", "The crystal's relaxation moved far from the starting structure."]}, "run_times": {"this_property": ["r²SCAN+rVV10 single point with band energies, 6 runs (16 atoms, 224 k-points, spin-polarised): from 2.5 min (bands at 1 k-point) to 7.2 min (bands at 290 k-points) on 16 vCPUs (Intel Xeon), summing to 22 min.", "BoltzTraP2, band interpolation and Boltzmann transport (16 atoms, 8 bands, 585 irreducible k-points): 6 s on 4 vCPUs (AMD EPYC).", "Together these used 5.9 vCPU-hours."]}}